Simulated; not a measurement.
{"formula": "NH4CoPO4·H2O", "space_group": "Pmn2_1", "property": "relaxed structure and formation energy", "method": {"name": "r²SCAN+U+rVV10 (U = 2.3 eV on Co)", "program": "dft", "known_error": "On oxides and halides with a U in our tests, it missed measured formation enthalpies by 0.03 eV per atom and volumes by 2% on average. Its competing phases and elements may have used any of our builds. Put on one zero, their energies agreed within 0.13 meV per atom in nine of ten, but about one magnetic run in fifty ended in another state."}, "notes": ["The hull is built from a list of measured and predicted phases of these elements, in the same method. Most of those were relaxed by a learned potential and then loosely by DFT, which in a few left the potential's cell as it was.", "The energies of the metals with a U, and of O₂, F₂ and Cl₂, each have a shift that is fitted to measured formation enthalpies.", "The formation energy leaves out zero-point energy, which matters with so much hydrogen, and in our tests those of compounds rich in N–H bonds lay 0.06 to 0.19 eV per atom below their measured enthalpies.", "A label such as H1 counts that element's sites, in the structure's order.", "The formation energy is relative to N₂ molecules, H₂ molecules, Co's fitted energy, black P (measured enthalpies usually start from red P or else from white P, which lies higher) and O₂'s fitted energy.", "In our tests on oxides, the gap in r²SCAN with a U missed measured ones by 0.5 eV on average, and was about as often too wide as too narrow.", "r²SCAN+U+rVV10 can choose the wrong magnetic order, or give one to a crystal that really has none."], "caution": "Some of these results are doubtful; see the notes after them.", "values": {"formation_energy_eV_per_atom": -1.338, "energy_above_hull_meV_per_atom": 0, "band_gap_eV": 3.43, "gap_is_direct": true, "least_direct_gap_eV": 3.43, "density_g_per_cm3": 2.72, "volume_Å3_per_atom": 8.28, "magnetic_order": "antiferromagnetic", "kind_of_order_is_decided_in_this_method": true, "net_moment_μB_per_formula_unit": 0.0, "dimensions_of_bonding": 2, "is_polar": true, "nearest_neighbours_Å": {"H–O": 0.98, "N–H": 1.03, "P–O": 1.52, "Co–O": 2.05}, "neighbours": {"N": "4 H (2 at 1.03, 1 at 1.04 and 1 at 1.05 Å)", "H1 and H2": "1 N at 1.04 to 1.05 Å, facing 1 O at 1.71 to 1.73 Å (N–H···O 170 to 176°)", "H3": "1 O at 0.98 Å, facing 1 O at 1.95 Å (O–H···O 151°)", "H4": "1 N at 1.03 Å, facing 1 O at 1.98 Å (N–H···O 156°)", "Co": "6 O at 2.05 to 2.20 Å [CoO₆ octahedron, angles 68 to 100°]", "P": "4 O (1 at 1.52, 1 at 1.54 and 2 at 1.56 Å)", "O1": "2 H at 0.98 Å (105° apart) and 1 Co at 2.13 Å", "O2": "1 P at 1.52 Å and 1 Co at 2.07 Å (P–O–Co 135°)", "O3": "1 P at 1.54 Å", "O4": "1 P at 1.56 Å and 2 Co at 2.05 and 2.20 Å"}, "shortest_distances_of_other_pairs_Å": {"Co–Co": 3.7}, "lowest_mixture_of_other_formulas": [{"formula": "(NH4)7(HPO4)2(PO4)", "space_group": "P2_1", "share_of_atoms": 0.516, "formation_energy_eV_per_atom": -1.059, "structure_is_from": "the Materials Project"}, {"formula": "Co3(PO4)2·4H2O", "space_group": "P2_1/c", "share_of_atoms": 0.248, "formation_energy_eV_per_atom": -1.589, "structure_is_by_analogy": true}, {"formula": "Co2(PO4)(OH)", "space_group": "Pnnm", "share_of_atoms": 0.179, "formation_energy_eV_per_atom": -1.787, "structure_is_from": "the Materials Project"}, {"formula": "NH4CoPO4·6H2O", "space_group": "Pmn2_1", "share_of_atoms": 0.058, "formation_energy_eV_per_atom": -1.21, "structure_is_from": "the Materials Project"}], "energy_above_that_mixture_meV_per_atom": -9}, "measured": ["Measured at an unlisted temperature: a = 5.621 Å, b = 8.766 Å and c = 4.797 Å (Yakubovich et al., Acta Crystallographica C, 1999; COD 2008122). The relaxed volume is 1.9% smaller. In the measured cell, the relaxed fractional coordinates put every atom but H within 0.08 Å of its measured place, and every H within 0.29 Å. A measured place of H is often rough, above all where it was found with X-rays, which hardly see H and put it too near the atom that it is bonded to.", "Measured: density 2.66 g/cm³ (orthorhombic).", "Measured: volume 8.44 Å³/atom (293 K, diffraction)."], "structure": {"cell": {"a": 5.592, "b": 8.73, "c": 4.752}, "sites": [["N", "2a", 0, 0.0269, 0], ["H", "2a", 0, 0.9615, 0.1844], ["H", "2a", 0, 0.9555, 0.8238], ["H", "4b", 0.1389, 0.3103, 0.4373], ["H", "4b", 0.1518, 0.0932, 0.9952], ["Co", "2a", 0, 0.4741, 0.8649], ["P", "2a", 0, 0.6929, 0.4379], ["O", "2a", 0, 0.2953, 0.5592], ["O", "2a", 0, 0.6656, 0.123], ["O", "2a", 0, 0.8662, 0.4977], ["O", "4b", 0.2199, 0.6169, 0.5856]], "relaxed_in": "r²SCAN+U+rVV10 (U = 2.3 eV on Co)", "before_relaxation": {"source": "a measured one from the Crystallography Open Database", "space_group": "Pmn2_1", "cell": {"a": 5.621, "b": 8.766, "c": 4.797}, "sites": [["N", "2a", 0, 0.0275, 0], ["H", "2a", 0, 0.964, 0.1333], ["H", "2a", 0, 0.965, 0.8643], ["H", "4b", 0.103, 0.305, 0.4783], ["H", "4b", 0.12, 0.087, 0.9923], ["Co", "2a", 0, 0.4794, 0.8703], ["P", "2a", 0, 0.6934, 0.4377], ["O", "2a", 0, 0.2907, 0.5725], ["O", "2a", 0, 0.6684, 0.1242], ["O", "2a", 0, 0.8649, 0.4987], ["O", "4b", 0.218, 0.6158, 0.5797]]}}, "notes_on_the_results": {"notes": ["DFT reaches this structure both by itself and after a learned potential has taken the relaxation's first steps. No distortion of lower symmetry was looked for, except any that an order of spins or orbitals brings, so the crystal may be unstable against one.", "In a separate calculation of its elastic constants at 0 K, a strain lowered the structure's energy, so it came out mechanically unstable. These values are for it undistorted.", "Through its 6 O, Co shares an edge with 1 P, and corners with 4 Co (Co–O–Co 121°) and 3 P. Through its 4 O, P shares an edge with 1 Co, and corners with 3 Co. That count leaves out N.", "The strongest bonds, judged by their lengths, form layers and separate NH₄ groups, and the shortest contact between those is H–O at 1.71 Å. Between atoms other than H it is N–O at 2.75 Å.", "Another structure of this formula, one from the Materials Project in space group Pnma, is level with the crystal, and has nearly the same volume.", "The relaxed crystal is itself among the listed phases, one from the Materials Project, and the Materials Project or the COD lists a sample in its space group.", "Occupations of the d shells' natural orbitals, out of 1 for each spin, with U = 2.3 eV on Co: Co, majority 1.00 × 4, 0.99 and minority 1.00 × 2, 0.10 × 2, 0.04.", "The electrons with a U may settle in several states, and this is the lowest that a search found in this cell.", "The band gap is direct, at the zone-boundary point k = (0, 0.5, 0). The conduction bands are as low at the zone-boundary point k = (0, 0, 0.5), to within 0.01 eV. Here k is in the reciprocal axes of the conventional cell."]}, "run_times": {"relaxation_and_ground_state": ["The learned potential PET-OMat, first guess at the structure, which DFT may not use (28 atoms): 14 s on 4 vCPUs (AMD EPYC).", "r²SCAN+U+rVV10 single point, 8 runs (28 atoms): from 12 s (36 k-points, light settings) to 29 s (36 k-points, spin-polarised) on 4 vCPUs (AMD EPYC), summing to 3.0 min.", "r²SCAN+U+rVV10 single point, 15 runs (spin-polarised): from 9 s (28 atoms, 36 k-points, light settings) to 27 s (56 atoms, 24 k-points, light settings) on 16 vCPUs (AMD EPYC), summing to 4.0 min.", "r²SCAN+U+rVV10 search for the lowest filling of the orbitals, 3 runs (28 atoms, 12 k-points, spin-polarised, light settings): 29 s to 4.5 min each on 4 vCPUs (AMD EPYC), summing to 7.9 min.", "r²SCAN+U+rVV10 relaxation, 4 runs (28 atoms, spin-polarised): from 24 s (24 k-points, 9 steps) to 63 s (180 k-points, 5 steps) on 16 vCPUs (AMD EPYC), summing to 2.4 min.", "r²SCAN+U+rVV10 single point with band energies, 2 runs (28 atoms, 180 k-points, spin-polarised): 32 s (bands at 25 k-points) and 48 s (bands at 96 k-points) on 16 vCPUs (AMD EPYC).", "Together these used 2.8 vCPU-hours."]}}